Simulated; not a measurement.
{"formula": "Na2LiPS4", "space_group": "I-42m", "property": "relaxed structure and formation energy", "method": {"name": "r²SCAN", "program": "dft", "known_error": "On compounds other than oxides and halides in our tests, it missed measured formation enthalpies by 0.06 eV per atom and volumes by 1.6% on average. Its competing phases and elements may have used any of our builds. Put on one zero, their energies agreed within 0.13 meV per atom in nine of ten, but about one magnetic run in fifty ended in another state."}, "notes": ["A learned potential took the relaxation's first steps, and DFT finished it. No distortion of lower symmetry was looked for, except any that an order of spins or orbitals brings, so the crystal may be unstable against one.", "The hull is built from a list of measured and predicted phases of these elements, in the same method. Most of those were relaxed by a learned potential and then loosely by DFT, which in a few left the potential's cell as it was.", "The formation energy is relative to bcc Na, bcc Li, black P (measured enthalpies usually start from red P or else from white P, which lies higher) and orthorhombic S₈.", "Our list of phases has no other structure of this formula, so none was compared.", "The gap in r²SCAN is typically 20 to 30% too narrow, by our tests."], "structure": {"cell": {"a": 7.082, "c": 6.32}, "sites": [["Na", "4c", 0, 0.5, 0], ["Li", "2a", 0, 0, 0], ["P", "2b", 0, 0, 0.5], ["S", "8i", 0.1646, 0.1646, 0.3053]], "relaxed_in": "r²SCAN", "before_relaxation": {"source": "a calculated one, made by putting other elements into a structure from the Materials Project or the Crystallography Open Database and relaxing it with the learned potential PET-OMat", "space_group": "P-42_1c", "cell": {"a": 7.109, "c": 6.379}, "sites": [["Na", "4d", 0, 0.5, 0.0219], ["Li", "2a", 0, 0, 0], ["P", "2b", 0, 0, 0.5], ["S", "8e", 0.1597, 0.1694, 0.3059]]}}, "values": {"formation_energy_eV_per_atom": -1.052, "energy_above_hull_meV_per_atom": 20, "cohesive_energy_eV_per_atom": 3.42, "band_gap_eV": 2.71, "gap_is_direct": true, "least_direct_gap_eV": 2.71, "density_g_per_cm3": 2.22, "volume_Å3_per_atom": 19.81, "magnetic_order": "none", "dimensions_of_bonding": 3, "is_polar": false, "nearest_neighbours_Å": {"P–S": 2.06, "Li–S": 2.54, "Na–S": 2.92}, "neighbours": {"Na": "8 S (4 at 2.92 and 4 at 3.27 Å) and 2 Na at 3.16 Å", "Li": "4 S at 2.54 Å [LiS₄, with angles of 81 and 125°]", "P": "4 S at 2.06 Å", "S": "1 P at 2.06 Å, 1 Li at 2.54 Å and 4 Na (2 at 2.92 and 2 at 3.27 Å)"}, "shortest_distances_of_other_pairs_Å": {"Na–Li": 3.54, "Na–P": 3.54}, "lowest_mixture_of_other_formulas": [{"formula": "Na3PS4", "space_group": "P-42_1c", "share_of_atoms": 0.5, "formation_energy_eV_per_atom": -1.055, "structure_is_from": "the Materials Project"}, {"formula": "NaLi2PS4", "space_group": "I-42m", "share_of_atoms": 0.5, "formation_energy_eV_per_atom": -1.088, "structure_is_from": "Alexandria"}], "energy_above_that_mixture_meV_per_atom": 20}, "notes_on_the_results": {"notes": ["The crystal's relaxation began in space group P-42_1c with 16 atoms in the primitive cell, and ended within 0.03 Å of the higher symmetry of space group I-42m.", "Through its 8 S, Na shares faces with 2 Na, edges with 4 Na, 2 Li and 2 P, and corners with 8 Na, 4 Li and 4 P. Through its 4 S, Li shares edges with 4 Na and 2 P, and corners with 8 Na. Through its 4 S, P shares edges with 4 Na and 2 Li, and corners with 8 Na.", "No moments survive from a start with parallel spins.", "The band gap is direct, at the zone-boundary point k = (1, 0, 0). Here k is in the reciprocal axes of the conventional cell."]}, "run_times": {"relaxation_and_ground_state": ["The learned potential PET-MAD, first guess at the structure, which DFT may not use (16 atoms): 15 s on 4 vCPUs (Intel Xeon).", "r²SCAN single point, 3 runs: from 8 s (8 atoms, 4×4×4 k-mesh, spin-polarised) to 24 s (16 atoms, 36 k-points, spin-polarised) on 4 vCPUs (Intel Xeon), summing to 42 s.", "r²SCAN relaxation, 2 runs: 7 s (8 atoms, 4×4×4 k-mesh, 2 steps) and 23 s (16 atoms, 36 k-points, 6 steps) on 4 vCPUs (Intel Xeon).", "r²SCAN relaxation (16 atoms, 128 k-points, 2 steps): 9 s on 16 vCPUs (Intel Xeon).", "r²SCAN single point with band energies, 3 runs (8 atoms, 4×4×4 k-mesh): from 5 s (bands at 10 k-points) to 11 s (bands at 60 k-points) on 4 vCPUs (Intel Xeon), summing to 23 s.", "Together these used 9.7 vCPU-minutes."]}}